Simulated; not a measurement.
{"formula": "Ca5Au6In", "space_group": "Immm", "property": "electric field gradients and quadrupole couplings", "method": {"name": "r²SCAN", "program": "dft", "known_error": "These runs use's own PAW data, which differ from the ground state's."}, "notes": ["The gradients are for atoms at rest. Vzz is the tensor's principal value of largest size. A coupling is the size of eQVzz/h, for the isotope's tabulated quadrupole moment Q (Stone, IAEA, INDC(NDS)-0833, 2021). A site's number counts its element's sites in the structure's order.", "Spin–orbit coupling is left out, which can move the gradients at and beside Au and In. In our tests it moved some heavy elements' by next to nothing, and Bi's in Bi₂Se₃ by over half."], "caution": "Some of these results are doubtful; see the notes after them.", "structure": {"cell": {"a": 5.051, "b": 7.208, "c": 15.039}, "sites": [["Ca", "2a", 0, 0, 0], ["Ca", "4i", 0, 0, 0.3401], ["Ca", "4j", 0.5, 0, 0.1689], ["Au", "4h", 0, 0.2576, 0.5], ["Au", "8l", 0, 0.2484, 0.1668], ["In", "2d", 0.5, 0, 0.5]], "relaxed_in": "r²SCAN", "starting_structure": "a calculated one from the Alexandria database"}, "values": {"sites": {"Ca1": {"Vzz_1e21_V_per_m2": 1.27, "asymmetry": 0.78, "isotope": "43Ca", "quadrupole_coupling_size_MHz": 1.25, "highest_NQR_line_MHz": 0.251}, "Ca2": {"Vzz_1e21_V_per_m2": -0.41, "asymmetry": 0.15, "isotope": "43Ca", "quadrupole_coupling_size_MHz": 0.404, "highest_NQR_line_MHz": 0.086}, "Ca3": {"Vzz_1e21_V_per_m2": null}, "Au1": {"Vzz_1e21_V_per_m2": 14.5, "asymmetry": 0.73, "Vzz_axis": "along c", "isotope": "197Au", "quadrupole_coupling_size_MHz": 192, "highest_NQR_line_MHz": 104}, "Au2": {"Vzz_1e21_V_per_m2": -11.7, "asymmetry": 0.28, "Vzz_axis": "along its bonds to Ca and In", "isotope": "197Au", "quadrupole_coupling_size_MHz": 155, "highest_NQR_line_MHz": 78.5}, "In": {"Vzz_1e21_V_per_m2": 2.84, "asymmetry": 0.29, "isotope": "115In", "quadrupole_coupling_size_MHz": 53.1, "highest_NQR_line_MHz": 8.78}}}, "ground_state": {"method": "r²SCAN", "program": "dft", "energy_above_hull_meV_per_atom": 60, "magnetic_order": "none"}, "notes_on_the_results": {"notes": ["In 10²¹ V/m², Vzz comes out as −0.18 (asymmetry 0.45) at Ca3. That isn't given as a value, since it changes much with the k-points.", "At Au2, a coarser mesh of k-points changes the gradient by 6%.", "By Löwdin's projections in the DFT code, Au1's d orbitals hold 9.70 electrons, and dxy + dx²−y² − (dxz + dyz)/2 − dz² is 0.00, with z along the axis of Vzz; Au2's d orbitals hold 9.70 electrons, and dxy + dx²−y² − (dxz + dyz)/2 − dz² is 0.00, with z along the axis of Vzz. These counts move charge from anions to cations, so they compare only between sites with like neighbours, and to about 0.03 electron. A positive imbalance makes Vzz more positive, but uneven p orbitals, which aren't counted, often outweigh it.", "The gradient at Au1 and Au2 is less sure than the known error says. Those of linear gold(I) were 11 to 38% too small, and those of square-planar gold(III) up to 1.9 mm/s off, most of all where the measured one is near zero.", "At Ca1, Ca2 and In, a coarser mesh of k-points may change the gradient by up to a quarter, or by 0.04 × 10²¹ V/m² where it is small."]}, "run_times": {"this_property": ["r²SCAN single point with electric field gradients (12 atoms, 648 k-points): 54 s on 4 vCPUs (Intel Xeon).", "r²SCAN single point with electric field gradients on a coarser k-mesh as a check (12 atoms, 320 k-points): 58 s on 4 vCPUs (Intel Xeon).", "r²SCAN single point (12 atoms, 320 k-points): 16 s on 16 vCPUs (AMD EPYC).", "Together these used 12 vCPU-minutes."]}}